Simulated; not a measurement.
{"film": "amorphous In–Zn oxide (In:Zn = 1:1)", "defect": "an oxygen vacancy", "method": "Plane-wave PAW DFT in VASP 6.6.1, with the potentials In_d, Ga_d_GW, Zn, O and H, at 450 eV, in a periodic amorphous cell of about 72 metal atoms, made self-consistent at the one k-point (¼, ¼, ¼). Each run begins with a rough one in PBEsol, which in a charged cell gives a BRMIX warning, as it starts from neutral atoms. Every run is a single point at a structure that r²SCAN relaxed in our DFT code, in a cell that a learned potential had quenched. A defect's structure is a minimum from a search about one site. It needn't be the lowest there, nor its charge the stable one. The cell has one defect for about 100 O, and a uniform background cancels any charge. Its O are matched to the perfect film's by the least movement, which also names any vacant site, and a distance from the defect is from the nearest of that site and its H. r²SCAN and LAK are meta-GGAs, and HSE06 is a screened hybrid. A shift is a core electron's binding energy, as XPS sees it, less its element's mean in the perfect cell. An initial-state shift has no hole, and is that of the depth of r²SCAN's 1s level, for the metals too. A shift with the hole comes from the cost in total energy of taking an electron from one atom's O 1s, In 3d, Ga 2p or Zn 2p shell and out of the cell, while the valence electrons relax, without spin, and the atoms and the other core electrons are held. That cost less the 1s level's depth is set against its mean over eight O, or two atoms of that metal, drawn at random from the perfect cell, and the difference is added to the initial-state shift. A defect's cell is aligned with the perfect one on the levels of the half of the atoms that lie furthest from the defect. The atoms described are any hydroxyl's O, the nearest metal to any H on metal and, where electrons are trapped, the nearby metal or pair of metals whose spheres gain most s electrons in r²SCAN. Beside an H, those must also match the metals that hold the electrons in our DFT code. If that leaves no O or no metal, the most changed one is added, which is that within 4 Å whose 1s level the defect moves most, up or down. In, Ga and Zn count as bonded to O within 2.65, 2.35 and 2.5 Å, and to H within 2.45, 2.2 and 2.25, and H to O within 1.3.", "film's_making": "The film is modelled by 7 cubic, periodic and stoichiometric cells of 162 atoms, with no surface and no hydrogen of their own. A learned potential cooled each from a melt, at 10 K/ps from 1,900 to 700 K, at no pressure. 5 more of this film's cells were dropped for beginning to crystallise. r²SCAN relaxed the cells to zero pressure, though a cube keeps a shear stress of about 1 GPa, and aged them: it put a vacancy (neutral, and +2) or a proton at each O, or a hydride beside each metal atom, relaxed, undid that and relaxed again, and kept any form that was over 0.04 eV lower with no O–O or metal–metal bond. A wider search can still find lower ones. A sputtered or ALD film isn't made so, and its structure may differ.", "known_errors": "An initial-state shift can have the wrong sign beside a defect: in our first 450 or so defects, r²SCAN's hole added 0.4 to 1.0 eV at a hydroxyl, and took 0.3 to 1.0 eV from a metal with trapped electrons, 0.2 ± 0.1 from a hydride's metal and 0.1 ± 0.2 from an O beside a vacancy. Beside a charged defect that was alone, with no free carriers, the shifts would be roughly 0.2 eV higher for each positive charge and lower for each negative one, which can be 100% of them, and that isn't added. The few drawn atoms leave the zero of the shifts with a hole unsure by about 0.04 eV, or 8% of a shift of 0.5 eV. In five defects' cells, a cutoff of 600 eV or four k-points moved r²SCAN's shifts by at most 0.01 eV, or 2% of their mean size. Between gases, such shifts were within about 5% of those of PySCF with all electrons, though each metal had only two or three gases. No larger cell was tried, and no second code has repeated a film.", "lab_check": "Against hydroxyls' measured O 1s shifts in eight crystalline hydroxides and oxyhydroxides, r²SCAN's were 14% (0.16 eV) off on average, mostly too small, which passes our bar of 25%. LAK's and HSE06's were 12% off. In amorphous InGaZnO₄, ZnGa₂O₄ and ZnAl₂O₄, seven separations of O 1s from a metal's line, less the same in that metal's own oxide, were 92% (0.23 eV) off in r²SCAN, which misses that bar, though the sources themselves scatter by 0.1 to 0.3 eV. The shifts of metal–metal bonds in GaSe and InSe had the right sign and were 33% too small, but are too few for a test. No shift at a vacancy or a hydride was checked.", "series": "XPS shifts: oxygen vacancies in amorphous In–Zn oxide (In:Zn = 1:1)", "cell": {"name": "cell 6, site 116", "atoms_with_no_defect": "In36 Zn36 O90", "side_Å": 12.78, "film's_density_g/cm³": 6.32}, "charge": "+2", "metals_about_the_vacant_site_in_the_perfect_film": "In2Zn2", "atoms_within_4_Å_of_the_defect_or_described_below,_by_their_numbers_in_this_cell,_xyz_in_Å": "the vacant site: 0.00 0.00 0.00; O 77: -1.91 0.22 -1.47; In 14: -2.28 0.76 0.45; O 87: 0.98 2.21 0.91; In 20: 0.87 -2.31 1.02; Zn 64: -0.31 1.04 -2.45; Zn 48: 2.31 1.34 -0.31; Zn 44: 0.37 1.12 2.47; O 110: 0.57 -0.94 2.54; O 81: -0.88 -2.66 -0.18; O 151: 1.74 0.83 -2.15; Zn 47: -1.52 -1.80 -1.80; O 150: -1.58 1.07 2.29; O 116: 2.06 -2.10 -0.69; O 141: -0.21 -1.03 -2.97; O 124: 3.14 0.10 1.01; O 117: -0.23 2.94 -1.84; In 26: 1.86 -1.23 -2.76; O 91: -3.32 -0.99 0.95; In 10: -0.20 3.88 0.12; Zn 71: 3.78 -1.28 -0.25", "about_this_form": ["A wider search in r²SCAN has since found a lower form at this site and charge."], "atoms": [{"line": "O 1s of atom 77", "is": "the most changed O within 4 Å", "neighbours_(and_how_many_O_each_metal_has)": "Zn at 1.93 Å (4 O), In at 2.03 Å (4 O), Zn at 2.05 Å (5 O), Zn at 2.08 Å (4 O)", "from_the_defect_Å": 2.42, "in_the_perfect_film": "Zn at 1.86 Å (4 O), Zn at 2.00 Å (4 O), Zn at 2.02 Å (5 O), In at 2.09 Å (5 O)", "moved_from_there_Å": 0.26, "initial-state_shift_in_r²SCAN_eV": 0.65, "of_which_the_change_from_the_perfect_film_eV": 0.74, "shift_with_the_hole_eV": {"r²SCAN": 0.7, "LAK": 0.7, "HSE06": 0.74}}, {"line": "In 3d of atom 14", "is": "the most changed metal within 4 Å", "neighbours": "O at 1.99, 2.03, 2.10 and 2.12 Å; nearest metal Zn at 2.88 Å", "from_the_defect_Å": 2.44, "in_the_perfect_film": "O at 2.05, 2.09, 2.12, 2.15 and 2.27 Å; nearest metal Zn at 2.92 Å", "moved_from_there_Å": 0.32, "initial-state_shift_in_r²SCAN_eV": 0.57, "of_which_the_change_from_the_perfect_film_eV": 0.49, "shift_with_the_hole_eV": {"r²SCAN": 0.52, "LAK": 0.5, "HSE06": 0.62}}], "other_atoms_within_4_Å": {"columns": "the atom (and its neighbours), its distance from the defect in Å, its initial-state shift in r²SCAN, and the change in that from the perfect film, in eV", "rows": ["O 87 (InZn3) 2.58 0.36 0.23", "In 20 (5 O) 2.67 0.42 0.42", "Zn 64 (5 O) 2.68 0.00 0.08", "Zn 48 (4 O) 2.69 0.34 0.24", "Zn 44 (4 O) 2.74 0.14 0.03", "O 110 (In3Zn) 2.76 0.48 0.36", "O 81 (In2Zn2) 2.81 0.37 0.25", "O 151 (In2Zn2) 2.89 0.30 -0.01", "Zn 47 (4 O) 2.97 -0.15 0.27", "O 150 (InZn2) 2.98 0.34 0.26", "O 116 (In2Zn2) 3.02 0.41 0.21", "O 141 (In2Zn2) 3.15 -0.10 -0.01", "O 124 (In2Zn2) 3.30 0.31 -0.07", "O 117 (InZn3) 3.48 0.11 -0.17", "In 26 (6 O) 3.55 -0.05 -0.04", "O 91 (In3Zn) 3.59 0.49 0.24", "In 10 (5 O) 3.88 0.21 0.00", "Zn 71 (4 O) 4.00 0.18 0.09"]}, "initial-state_shifts_in_r²SCAN_of_the_cell's_89_O": {"mean_change_from_the_perfect_film_of_the_11_within_4_Å_eV": 0.18, "greatest_eV": {"here": 0.65, "at_the_same_sites_in_the_perfect_film": 0.5}, "number_over_+0.8_eV": {"here": 0, "at_the_same_sites_in_the_perfect_film": 0}}, "rough_addition_to_the_shifts_beside_the_defect_if_it_were_alone,_with_no_background_or_free_carriers,_as_a_point_charge_in_the_film's_calculated_static_permittivity_eV": 0.36, "mean_seconds_for_one_hole_on_16_vCPUs,_with_the_last_two_starting_from_r²SCAN's_orbitals": {"the start in PBEsol": 234, "r²SCAN": 445, "LAK": 491, "HSE06": 2590}, "run_times": ["r²SCAN ground state, with core levels and field gradients, in VASP, 2 runs (161 to 162 atoms): 432 to 517 s each on 16 vCPUs (Intel Xeon).", "single points with a core hole in r²SCAN, then LAK, then HSE06, in VASP, 2 runs (161 atoms): 3,588 to 3,936 s each on 16 vCPUs (AMD EPYC).", "LAK ground state, with core levels and field gradients, in VASP (161 atoms): 1,182 s on 16 vCPUs (AMD EPYC).", "HSE06 ground state, with core levels and field gradients, in VASP (161 atoms): 2,458 s on 16 vCPUs (AMD EPYC)."]}